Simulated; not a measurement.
{"formula": "Nb3CuC", "space_group": "Cmcm", "property": "orbital make-up of the electronic states", "method": {"name": "r²SCAN, with Löwdin's projections of the states", "program": "our DFT code", "known_error": "In our tests on 61 crystals, our DFT code and VASP agreed within 0.05 eV on a centre and 1 point on a share nine times in ten, but another choice of orbitals often changes a share by 10 to 60% of itself, and typically moves a centre by 0.1 eV, or by 0.3 for an early metal's d and 0.7 for a metal's p."}, "notes": ["Our DFT code projects the states on free atoms' orbitals, made orthogonal by Löwdin's method, and our own script averages over energy, so counts and shares are approximate.", "A shell's centre is the mean energy of the middle 80% of its filled states, over all its element's atoms, and its marks are the means around their 10% and 90% points. Its count includes its share of the bonds, so a formally empty shell has one too.", "Energies are from the Fermi level, and states are counted down to −12 eV, or −17 for Nb 4d and C 2p. A shell may have gaps between its marks, so its centre is a mean and needn't be a level. Weight in a distant band can pull a mark far out, and the centre too.", "Densities of states are of both spins, and are converged to about 5%, except beside narrow peaks and in dips. Those at the Fermi level are averaged over about 0.1 eV, so beside a steep edge they take in its tail.", "The rest of the states lies in shells that aren't named, such as most elements' outer s, or in no orbital, as between the atoms. Most metals' empty p shells aren't projected on, so their neighbours' counts and shares take in part of that weight."], "values": {"filled_shells": {"Nb 4d": {"electrons_per_atom": 4.2, "centre_eV": -2.5, "lower_mark_eV": -5.9, "upper_mark_eV": -0.4}, "Cu 3d": {"electrons_per_atom": 9.6, "centre_eV": -3.55, "lower_mark_eV": -4.1, "upper_mark_eV": -2.3}, "C 2p": {"electrons_per_atom": 3.2, "centre_eV": -4.26, "lower_mark_eV": -5.7, "upper_mark_eV": -2.3}}, "states_at_the_fermi_level_per_eV_per_atom": 0.81, "mean_states_per_eV_per_atom_in_ranges_from_the_fermi_level": {"−1.5 to 0 eV": 0.75, "−0.3 to 0 eV": 0.72, "0 to 0.3 eV": 0.86, "0 to 1.5 eV": 0.55}, "shares_at_the_fermi_level_percent": {"Nb 4d": 82, "Cu 3d": 7, "C 2p": 2, "the rest": 9}, "states_at_the_fermi_level_per_eV_per_atom_of_its_element": {"Nb 4d": 1.11, "Cu 3d": 0.3, "C 2p": 0.074}}, "structure": {"cell": {"a": 3.221, "b": 10.668, "c": 8.432}, "sites": [["Nb", "4c", 0, 0.0522, 0.25], ["Nb", "8f", 0, 0.3684, 0.053], ["Cu", "4c", 0, 0.7438, 0.25], ["C", "4a", 0, 0, 0]], "relaxed_in": "r²SCAN", "starting_structure": "a calculated one from the Alexandria database"}, "ground_state": {"method": "r²SCAN", "program": "our DFT code", "energy_above_hull_meV_per_atom": 70, "magnetic_order": "none"}, "notes_on_the_results": {"notes": ["Within 1.5 eV of the Fermi level the density of states, per eV and atom and averaged over about 0.1 eV, is highest (0.96) at −1.30 eV. It stays above half of that from −2.48 to +0.42 eV, which reaches beyond those 1.5 eV. Within 1.5 eV of the Fermi level it is lowest (0.42) at +0.50 eV."]}, "run_times": {"this_property": ["Our DFT code, r²SCAN single point with density of states (10 atoms, 720 k-points, 3,528-point k-mesh for the density of states): 35 s on 16 vCPUs (AMD EPYC)."]}}